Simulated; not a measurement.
{"formula": "BaCa2(PO4)2", "space_group": "R-3", "property": "electric field gradients and quadrupole couplings", "method": {"name": "r²SCAN", "program": "dft", "known_error": "In our tests on 74 crystals, 83 quadrupole couplings of various elements lay typically 10% from the measured ones, and within 25% four times in five, though small ones can be far off."}, "notes": ["The gradients are for atoms at rest. Vzz is the tensor's principal value of largest size. A coupling is the size of eQVzz/h, for the isotope's tabulated quadrupole moment Q (Stone, IAEA, INDC(NDS)-0833, 2021). A site's number counts its element's sites in the structure's order.", "The remaining notes are on the crystal's structure and ground state.", "The gap in r²SCAN is typically 20 to 30% too narrow, by our tests."], "structure": {"cell": {"a": 5.35, "c": 19.74}, "sites": [["Ba", "3a", 0, 0, 0], ["Ca", "6c", 0, 0, 0.2046], ["P", "6c", 0, 0, 0.4114], ["O", "6c", 0, 0, 0.3336], ["O", "18f", 0.0281, 0.4472, 0.2284]], "relaxed_in": "r²SCAN", "starting_structure": "a calculated one from the Open Quantum Materials Database"}, "values": {"sites": {"Ba": {"Vzz_1e21_V_per_m2": -16.3, "asymmetry": 0.0, "isotope": "137Ba", "quadrupole_coupling_size_MHz": 92.7, "highest_NQR_line_MHz": 46.4}, "Ca": {"Vzz_1e21_V_per_m2": 1.01, "asymmetry": 0.0, "isotope": "43Ca", "quadrupole_coupling_size_MHz": 0.998, "highest_NQR_line_MHz": 0.214}, "P": {"Vzz_1e21_V_per_m2": -1.26, "asymmetry": 0.0}, "O1": {"Vzz_1e21_V_per_m2": 8.79, "asymmetry": 0.0, "Vzz_axis": "along c (towards a neighbouring P)", "isotope": "17O", "quadrupole_coupling_size_MHz": 5.44, "highest_NQR_line_MHz": 1.63}, "O2": {"Vzz_1e21_V_per_m2": 8.76, "asymmetry": 0.41, "Vzz_axis": "towards a neighbouring P", "isotope": "17O", "quadrupole_coupling_size_MHz": 5.42, "highest_NQR_line_MHz": 1.58}}}, "ground_state": {"method": "r²SCAN", "program": "dft", "energy_above_hull_meV_per_atom": 40, "magnetic_order": "none"}, "notes_on_the_results": {"notes": ["By Löwdin's projections, O1's p orbital along the axis of Vzz holds 1.55 electrons, and the two across it 1.77 each on average; O2's p orbital along the axis of Vzz holds 1.55 electrons, and the two across it 1.77 each on average. These counts move charge from anions to cations, so they compare only between sites with like neighbours, and to about 0.03 electron. In our tests such counts followed large changes of a gradient, but not always those of about 10%."]}, "run_times": {"this_property": ["r²SCAN single point with electric field gradients (13 atoms, 245 k-points): 10 s on 4 vCPUs (AMD EPYC).", "r²SCAN single point (13 atoms, 245 k-points): 18 s on 4 vCPUs (AMD EPYC).", "Together these used 1.9 vCPU-minutes."]}}